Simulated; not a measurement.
{"formula": "ScIrGa4Al", "space_group": "P4/mmm", "property": "relaxed structure and formation energy", "method": {"name": "r²SCAN", "program": "dft", "known_error": "On alloys and other crystals with few anions or none in our tests, it missed measured formation enthalpies by 0.05 eV per atom and volumes by 1.5% on average. Its competing phases and elements may have used any of our builds. Put on one zero, their energies agreed within 0.13 meV per atom in nine of ten, but about one magnetic run in fifty ended in another state."}, "notes": ["A learned potential took the relaxation's first steps, and DFT finished it. No distortion of lower symmetry was looked for, except any that an order of spins or orbitals brings, so the crystal may be unstable against one.", "The values with spin–orbit coupling rest on a further run, with no atom moved. All the others leave it out.", "The hull is built from a list of measured and predicted phases of these elements, in the same method. Most of those were relaxed by a learned potential and then loosely by DFT, which in a few left the potential's cell as it was.", "In our tests the cohesive energies of 22 transition metals missed by 0.4 eV per atom on average, and a compound carries its elements' errors in proportion.", "The states at the Fermi level are averaged over about 0.1 eV.", "The formation energy is relative to hcp Sc (ferromagnetic in r²SCAN, unlike the real metal; the moments lower that metal by about 40 meV per Sc atom), fcc Ir, α-Ga and fcc Al.", "Our list of phases has no other structure of this formula, so none was compared."], "structure": {"cell": {"a": 4.237, "c": 6.621}, "sites": [["Sc", "1a", 0, 0, 0], ["Ir", "1b", 0, 0, 0.5], ["Ga", "4i", 0, 0.5, 0.2927], ["Al", "1c", 0.5, 0.5, 0]], "relaxed_in": "r²SCAN", "before_relaxation": {"source": "a calculated one from the Open Quantum Materials Database", "space_group": "P4/mmm", "cell": {"a": 4.269, "c": 6.691}, "sites": [["Sc", "1a", 0, 0, 0], ["Ir", "1b", 0, 0, 0.5], ["Ga", "4i", 0, 0.5, 0.2921], ["Al", "1c", 0.5, 0.5, 0]]}}, "values": {"formation_energy_eV_per_atom": -0.548, "energy_above_hull_meV_per_atom": 64, "cohesive_energy_eV_per_atom": 4.28, "band_gap_eV": 0.0, "states_at_fermi_level_per_eV_per_atom": 0.29, "unenhanced_sommerfeld_coefficient_mJ_per_K2_per_mol_of_atoms": 0.68, "density_g_per_cm3": 7.59, "volume_Å3_per_atom": 16.98, "magnetic_order": "none", "formation_energy_with_spin_orbit_eV_per_atom": -0.542, "band_gap_with_spin_orbit_eV": 0.0, "states_at_fermi_level_with_spin_orbit_per_eV_per_atom": 0.29, "dimensions_of_bonding": 3, "is_polar": false, "nearest_neighbours_Å": {"Ir–Ga": 2.52, "Ga–Al": 2.87, "Sc–Ga": 2.87}, "neighbours": {"Sc": "8 Ga at 2.87 Å, 4 Al at 3.00 Å and 2 Ir at 3.31 Å", "Ir": "8 Ga at 2.52 Å and 2 Sc at 3.31 Å", "Ga": "2 Ir at 2.52 Å, 5 Ga (1 at 2.74 and 4 at 3.00 Å), 2 Sc at 2.87 Å and 2 Al at 2.87 Å", "Al": "8 Ga at 2.87 Å and 4 Sc at 3.00 Å [cuboctahedron]"}, "lowest_mixture_of_other_formulas": [{"formula": "ScIrGa5", "space_group": "P4/mmm", "share_of_atoms": 0.5, "formation_energy_eV_per_atom": -0.553, "structure_is_by_analogy": true}, {"formula": "ScGa3", "space_group": "Pm-3m", "share_of_atoms": 0.286, "formation_energy_eV_per_atom": -0.513, "structure_is_from": "the Materials Project"}, {"formula": "IrAl2", "space_group": "Cmcm", "share_of_atoms": 0.214, "formation_energy_eV_per_atom": -0.881, "structure_is_by_analogy": true}], "energy_above_that_mixture_meV_per_atom": 64}, "notes_on_the_results": {"notes": ["No lower state came from starting with parallel or opposed spins."]}, "run_times": {"relaxation_and_ground_state": ["The learned potential PET-MAD, first guess at the structure, which DFT may not use (7 atoms): 13 s on 4 vCPUs (AMD EPYC).", "r²SCAN single point, 10 runs: from 5 s (7 atoms, 288 k-points, light settings) to 25 s (14 atoms, 144 k-points, spin-polarised, light settings) on 4 vCPUs (AMD EPYC), summing to 2.0 min.", "r²SCAN relaxation (7 atoms, 384 k-points, 5 steps): 12 s on 4 vCPUs (AMD EPYC).", "r²SCAN single point with band energies (7 atoms, 384 k-points, bands at 186 k-points): 15 s on 4 vCPUs (AMD EPYC).", "r²SCAN single point with density of states (7 atoms, 245 k-points, 1,960-point k-mesh for the density of states): 8 s on 4 vCPUs (AMD EPYC).", "r²SCAN+SOC single point with density of states (7 atoms, 245 k-points, 1,960-point k-mesh for the density of states): 14 s on 16 vCPUs (AMD EPYC).", "Together these used 15 vCPU-minutes."]}}